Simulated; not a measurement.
{"formula": "Rb3Tl2PaSe6", "space_group": "C2/m", "property": "Bader charges", "method": {"name": "r²SCAN+rVV10, with Bader's analysis of the density", "program": "our DFT code", "known_error": "In our tests on over 100 crystals, our DFT code's and VASP's mean charges of an element differed by 0.01 e in the median, and by about 0.3 e at most, in perchlorates, where our DFT code's match a calculation with all the electrons."}, "notes": ["A Bader charge is not an oxidation state: in a salt it's usually smaller, and in an alloy it also counts how the atoms share the space.", "Our own script averages the atoms' charges, and gives any maximum of the density on a bond between two like atoms of a non-metal or metalloid to those atoms.", "Electrons between the atoms, as in an electride, count as an atom's unless the density has a maximum there.", "The values leave out spin–orbit coupling.", "The remaining notes are on the crystal's structure and ground state.", "Few compounds of Pa have been made, so a missing competing phase is likelier than usual."], "values": {"mean_charges_e": {"Rb": 0.79, "Tl": 0.67, "Pa": 2.17, "Se": -0.98}, "mean_basin_volumes_Å3": {"Rb": 28.7, "Tl": 26.3, "Pa": 20.4, "Se": 36.9}}, "structure": {"cell": {"a": 7.484, "b": 12.968, "c": 8.218, "beta": 107.34}, "sites": [["Rb", "2a", 0, 0, 0], ["Rb", "4g", 0, 0.3216, 0], ["Tl", "4h", 0, 0.1638, 0.5], ["Pa", "2d", 0, 0.5, 0.5], ["Se", "4i", 0.2649, 0, 0.708], ["Se", "8j", 0.2208, 0.3462, 0.7005]], "relaxed_in": "r²SCAN+rVV10", "starting_structure": "a calculated one from the Alexandria database"}, "ground_state": {"method": "r²SCAN+rVV10", "program": "our DFT code", "energy_above_hull_meV_per_atom": 51, "magnetic_order": "none"}, "run_times": {"this_property": ["Our DFT code, r²SCAN+rVV10 single point with Bader charges (12 atoms, 240 k-points): 86 s on 16 vCPUs (Intel Xeon)."]}}